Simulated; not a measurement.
{"formula": "AuCOCl", "space_group": "Cmcm", "property": "Bader charges", "method": {"name": "r²SCAN+rVV10, with Bader's analysis of the density", "program": "our DFT code", "known_error": "In our tests on over 100 crystals, our DFT code's and VASP's mean charges of an element differed by 0.01 e in the median, and by about 0.3 e at most, in perchlorates, where our DFT code's match a calculation with all the electrons."}, "notes": ["A Bader charge is not an oxidation state: in a salt it's usually smaller, and in an alloy it also counts how the atoms share the space.", "Our own script averages the atoms' charges, and gives any maximum of the density on a bond between two like atoms of a non-metal or metalloid to those atoms.", "The values leave out spin–orbit coupling.", "The remaining notes are on the crystal's structure and ground state.", "In a crystal of molecules, the gap in r²SCAN+rVV10 was typically 35 to 45% narrower than by G₀W₀ in our tests.", "With spin–orbit coupling a gap in r²SCAN+rVV10 is usually too narrow, so it needn't be nearer the real one than the gap without."], "caution": "The crystal's structure or ground state is in some doubt; see the notes after the results.", "structure": {"cell": {"a": 3.813, "b": 16.18, "c": 5.269}, "sites": [["Au", "4c", 0, 0.237, 0.25], ["C", "4c", 0, 0.1192, 0.25], ["O", "4c", 0, 0.0495, 0.25], ["Cl", "4c", 0, 0.3773, 0.25]], "relaxed_in": "r²SCAN+rVV10", "starting_structure": "a calculated one from the Materials Project"}, "values": {"mean_charges_e": {"Au": 0.39, "C": 1.22, "O": -1.13, "Cl": -0.48}, "mean_basin_volumes_Å3": {"Au": 23.4, "C": 8.7, "O": 19.2, "Cl": 29.3}}, "ground_state": {"method": "r²SCAN+rVV10", "program": "our DFT code", "energy_above_hull_meV_per_atom": 147, "magnetic_order": "none"}, "notes_on_the_results": {"notes": ["The remaining notes are on the crystal's structure and ground state.", "Learned potentials relaxed some other structures of this formula and put them higher, and DFT didn't calculate them, so one may still be lower."]}, "run_times": {"this_property": ["Our DFT code, r²SCAN+rVV10 single point with Bader charges (8 atoms, 240 k-points): 26 s on 4 vCPUs (Intel Xeon)."]}}